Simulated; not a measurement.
{"formula": "C6H9NO3", "space_group": "Pca2_1", "property": "electric field gradients and quadrupole couplings", "method": {"name": "r²SCAN+rVV10", "program": "dft", "known_error": "In our tests on 74 crystals, 83 quadrupole couplings of various elements lay typically 10% from the measured ones, and within 25% four times in five, though small ones can be far off."}, "notes": ["The gradients are for atoms at rest. Vzz is the tensor's principal value of largest size. A coupling is the size of eQVzz/h, for the isotope's tabulated quadrupole moment Q (Stone, IAEA, INDC(NDS)-0833, 2021). A site's number counts its element's sites in the structure's order.", "Our tests had no ²H, and no ¹⁴N in a molecule. Where water or a CH₃, NH₃ or NH₄ group turns, a measured coupling is an average, and can be far smaller.", "The remaining notes are on the crystal's structure and ground state.", "In a crystal of molecules, the gap in r²SCAN+rVV10 was typically 35 to 45% narrower than by G₀W₀ in our tests."], "caution": "Some of these results are doubtful; see the notes after them.", "values": {"sites": {"C1": {"Vzz_1e21_V_per_m2": 1.28, "asymmetry": 0.44}, "C2": {"Vzz_1e21_V_per_m2": 0.73, "asymmetry": 0.73}, "C3": {"Vzz_1e21_V_per_m2": 3.04, "asymmetry": 0.42}, "C4": {"Vzz_1e21_V_per_m2": -4.15, "asymmetry": 0.65}, "C5": {"Vzz_1e21_V_per_m2": 0.62, "asymmetry": 0.92}, "C6": {"Vzz_1e21_V_per_m2": -2.79, "asymmetry": 0.4}, "H1": {"Vzz_1e21_V_per_m2": 2.82, "asymmetry": 0.03, "isotope": "2H", "quadrupole_coupling_size_MHz": 0.195, "highest_NQR_line_MHz": 0.148}, "H2": {"Vzz_1e21_V_per_m2": 2.67, "asymmetry": 0.02, "isotope": "2H", "quadrupole_coupling_size_MHz": 0.185, "highest_NQR_line_MHz": 0.14}, "H3": {"Vzz_1e21_V_per_m2": 2.81, "asymmetry": 0.03, "isotope": "2H", "quadrupole_coupling_size_MHz": 0.194, "highest_NQR_line_MHz": 0.147}, "H4": {"Vzz_1e21_V_per_m2": 2.81, "asymmetry": 0.02, "isotope": "2H", "quadrupole_coupling_size_MHz": 0.194, "highest_NQR_line_MHz": 0.147}, "H5": {"Vzz_1e21_V_per_m2": 2.97, "asymmetry": 0.18, "isotope": "2H", "quadrupole_coupling_size_MHz": 0.205, "highest_NQR_line_MHz": 0.163}, "H6": {"Vzz_1e21_V_per_m2": 2.6, "asymmetry": 0.05, "isotope": "2H", "quadrupole_coupling_size_MHz": 0.18, "highest_NQR_line_MHz": 0.137}, "H7": {"Vzz_1e21_V_per_m2": 2.77, "asymmetry": 0.03, "isotope": "2H", "quadrupole_coupling_size_MHz": 0.191, "highest_NQR_line_MHz": 0.145}, "H8": {"Vzz_1e21_V_per_m2": 2.76, "asymmetry": 0.03, "isotope": "2H", "quadrupole_coupling_size_MHz": 0.191, "highest_NQR_line_MHz": 0.144}, "H9": {"Vzz_1e21_V_per_m2": 2.78, "asymmetry": 0.03, "isotope": "2H", "quadrupole_coupling_size_MHz": 0.192, "highest_NQR_line_MHz": 0.145}, "O1": {"Vzz_1e21_V_per_m2": 12.9, "asymmetry": 0.37, "isotope": "17O", "quadrupole_coupling_size_MHz": 7.99, "highest_NQR_line_MHz": 2.34}, "O2": {"Vzz_1e21_V_per_m2": -14.7, "asymmetry": 0.14, "isotope": "17O", "quadrupole_coupling_size_MHz": 9.11, "highest_NQR_line_MHz": 2.72}, "O3": {"Vzz_1e21_V_per_m2": -12.1, "asymmetry": 0.69, "isotope": "17O", "quadrupole_coupling_size_MHz": 7.47, "highest_NQR_line_MHz": 2.08}, "N": {"Vzz_1e21_V_per_m2": -8.03, "asymmetry": 0.33, "Vzz_axis": "at 87° to the line to its nearest atom, an H", "isotope": "14N", "quadrupole_coupling_size_MHz": 3.97, "highest_NQR_line_MHz": 3.31}}}, "structure": {"cell": {"a": 8.628, "b": 9.992, "c": 7.579}, "sites": [["C", "4a", -0.0014, 0.1732, 0], ["C", "4a", 0.0041, 0.7969, 0.697], ["C", "4a", 0.0359, 0.3015, 0.8962], ["C", "4a", 0.0487, 0.2754, 0.7008], ["C", "4a", 0.1523, 0.8911, 0.4387], ["C", "4a", 0.1419, 0.5725, 0.2391], ["H", "4a", 0.027, 0.8882, 0.7717], ["H", "4a", 0.0957, 0.1057, 0.9721], ["H", "4a", 0.0957, 0.7255, 0.73], ["H", "4a", 0.1059, 0.244, 0.2423], ["H", "4a", 0.1376, 0.5589, 0.5083], ["H", "4a", 0.1459, 0.343, 0.943], ["H", "4a", 0.153, 0.9114, 0.2968], ["H", "4a", 0.169, 0.9863, 0.5062], ["H", "4a", 0.2512, 0.8268, 0.4685], ["O", "4a", 0.0604, 0.6469, 0.1144], ["O", "4a", 0.1311, 0.2002, 0.6225], ["O", "4a", 0.2471, 0.4989, 0.1935], ["N", "4a", 0.0859, 0.5984, 0.3986]], "relaxed_in": "r²SCAN+rVV10", "starting_structure": "a measured one from the Crystallography Open Database"}, "ground_state": {"method": "r²SCAN+rVV10", "program": "dft", "energy_above_hull_meV_per_atom": 141, "magnetic_order": "none"}, "notes_on_the_results": {"notes": ["By Löwdin's projections, N's p orbital along the axis of Vzz holds 1.61 electrons, and the two across it 1.24 each on average. These counts move charge from anions to cations, so they compare only between sites with like neighbours, and to about 0.03 electron. In our tests such counts followed large changes of a gradient, but not always those of about 10%.", "Where the asymmetry is near 1, Vzz's sign and axis say little.", "The remaining notes are on the crystal's structure and ground state.", "Its volume ends 8% smaller than in the measured structure from which it began. The calculation leaves out thermal and zero-point expansion."]}, "run_times": {"this_property": ["r²SCAN+rVV10 single point with electric field gradients (76 atoms, 72 k-points): 44 s on 16 vCPUs (Intel Xeon).", "r²SCAN+rVV10 single point (76 atoms, 72 k-points): 74 s on 16 vCPUs (Intel Xeon).", "Together these used 31 vCPU-minutes."]}}